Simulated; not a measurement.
{"material": "amorphous Hf₆₂Y₃₈ oxynitride with 41% N", "nominal_atomic_percent": {"Hf": 24.78, "N": 24.61, "O": 35.42, "Y": 15.19}, "how_its_cells_were_made": "The learned potential PET-MAD-S 1.6 cooled 6 melts of about 100 atoms (starting temperature 4400 to 4500 K) at 98 to 890 K/ps, with its pressure corrected to DFT's, to 45% of their starting temperature, and then to 300 K in a few ps. VASP, in r²SCAN+rVV10 without spin, then relaxed each glass's atoms and volume at 0 K. Springs kept the hot anions from pairing. So fast a quench leaves more disorder than a real glass has, and the composition may really crystallise or unmix.", "cell": "Number 1 of 6. One cell's values scatter about the glass's.", "atoms_in_the_cell": {"Hf": 25, "N": 25, "O": 35, "Y": 15}, "structure": {"method": "A learned potential's quench, last relaxed in r²SCAN+rVV10 by our DFT code.", "cubic_cell_side_angstrom": 11.251, "positions_angstrom": {"Hf": [[5.14, 1.62, 5.79], [10.46, 4.14, 7.68], [3.61, 8.64, 5.04], [9.28, 5.69, 2.88], [3.85, 5.95, 6.29], [0.47, 9.52, 10.22], [1.37, 2.86, 2.42], [3.27, 5.77, 3.2], [8.27, 9.27, 8.93], [5.12, 10.62, 3.0], [6.23, 9.16, 6.46], [9.94, 0.66, 8.46], [5.69, 0.21, 8.52], [1.95, 3.34, 6.03], [3.57, 4.55, 0.1], [5.85, 7.51, 2.89], [0.55, 6.17, 0.98], [10.31, 0.37, 1.84], [4.47, 2.34, 2.4], [9.28, 6.79, 6.48], [5.99, 9.35, 10.86], [3.54, 9.06, 8.73], [0.36, 9.48, 6.95], [4.24, 3.5, 8.48], [0.89, 2.54, 9.69]], "N": [[5.78, 2.23, 8.88], [2.99, 4.02, 2.11], [1.58, 8.62, 8.43], [5.42, 4.96, 7.12], [8.53, 5.14, 7.73], [5.83, 11.13, 6.55], [2.73, 1.26, 1.84], [11.02, 7.57, 10.72], [6.13, 9.39, 8.74], [3.58, 2.42, 6.84], [2.87, 2.98, 10.11], [10.28, 9.81, 8.68], [6.07, 0.92, 2.04], [7.95, 8.17, 7.12], [4.41, 8.03, 6.98], [6.91, 2.68, 5.5], [4.68, 6.25, 1.65], [2.23, 6.04, 11.03], [11.1, 4.37, 9.77], [1.23, 2.22, 4.37], [7.59, 6.75, 2.31], [4.31, 0.94, 4.11], [1.85, 7.02, 2.32], [4.91, 6.54, 4.47], [5.76, 9.2, 4.38]], "O": [[2.38, 7.13, 4.94], [8.65, 5.83, 4.82], [9.39, 2.36, 7.28], [3.07, 4.57, 4.94], [0.99, 0.45, 9.87], [10.76, 6.3, 7.81], [0.1, 1.9, 1.14], [8.01, 0.15, 8.71], [1.95, 9.77, 5.58], [7.74, 7.42, 10.05], [5.35, 11.21, 10.73], [10.07, 1.91, 9.94], [10.41, 7.37, 2.55], [9.5, 5.75, 0.71], [10.94, 0.13, 6.63], [7.77, 3.8, 10.78], [7.89, 9.72, 11.02], [10.73, 8.17, 5.74], [8.68, 1.42, 1.15], [8.4, 3.93, 2.43], [3.26, 9.54, 3.21], [2.5, 5.05, 7.57], [0.29, 10.47, 3.1], [11.16, 4.13, 5.84], [0.75, 2.59, 7.74], [10.47, 10.06, 0.58], [4.55, 7.93, 10.13], [11.22, 4.48, 2.12], [9.49, 1.02, 3.64], [2.49, 9.62, 10.84], [5.83, 3.78, 3.15], [5.29, 9.06, 1.51], [4.94, 5.09, 9.91], [5.22, 3.14, 0.62], [3.69, 11.0, 8.68]], "Y": [[6.03, 6.6, 8.73], [9.7, 3.36, 0.47], [10.45, 1.83, 5.35], [9.19, 8.16, 0.82], [7.39, 3.22, 7.68], [3.26, 7.9, 0.81], [6.62, 4.86, 1.17], [0.7, 8.37, 3.74], [3.05, 0.57, 10.88], [9.38, 5.97, 9.79], [2.13, 0.18, 3.89], [6.55, 4.84, 4.95], [7.6, 2.04, 3.26], [1.33, 6.34, 9.03], [6.79, 1.71, 11.18]]}}, "density": {"method": "The volume that VASP's r²SCAN+rVV10 gave after the learned potential's quench.", "known_error": "It was 4% from the measured density (root mean square) in 45 oxide glasses and dense films.", "g_per_cm3": 7.82}, "thermal_conductivity": {"method": "Calculated by the harmonic theory of Allen and Feldman, in r²SCAN+rVV10 without spin, by our plane-wave PAW DFT code. That relaxed the cell's atoms again at its volume, to 0.003 eV/Å, and found its force constants by perturbation theory, at 500 eV and Γ. They were interpolated to 4×4×4 wavevectors, with the long-ranged forces of the Born charges. A mode's diffusivity sums its couplings to the others by the heat flux, and we gave that sum's delta function a Gaussian's standard deviation of 1 meV, which is four spacings of the lower half of the modes. The modes have Bose–Einstein statistics, and the structure is frozen at every temperature. Anharmonicity, the long free paths of sound waves, any electrons' heat and a film's interfaces are left out.", "known_error": "It usually reads low, and it failed its check on films. For about 55 bulk oxide glasses at room temperature, it gave a median 0.8 of the measured value, and 0.65 to 1.1 for eight in ten. About a quarter of those were measured as diffusivities, which we multiplied by our own heat capacities. For 19 oxide and nitride films the median was 0.8 too, but that range was 0.5 to 1.6, and it predicted the changes between one laboratory's films no better than assuming none. In–Zn and In–Ga–Zn oxides read 0.45 to 0.75, and no oxide of Hf or Zr could be checked. Other temperatures are nearly unchecked, and the cold values can be much lower still, as Si₃N₄'s was at 100 K.", "cautions": ["Some of these results are doubtful; see the notes after them."], "at_300_k_w_per_m_k": 0.743, "along_x_y_and_z_at_300_k_w_per_m_k": [0.771, 0.745, 0.713], "by_temperature_w_per_m_k": {"100 K": 0.389, "150 K": 0.523, "200 K": 0.622, "250 K": 0.693, "300 K": 0.743, "400 K": 0.805, "500 K": 0.839, "600 K": 0.86}, "notes_on_the_results": {"cautions": ["In this cell, the Bragg reflections are near or over our limit for a glass, so there may be some crystalline order."]}}, "dielectric_response": {"method": "Perturbation theory in r²SCAN+rVV10 by our DFT code, on a shifted 2×2×2 mesh, with the ions' part from the harmonic modes at Γ. One soft mode can dominate that part in a cell.", "known_error": "These weren't themselves checked against measurements. In 356 oxide cells both constants were a median 2% above those of a method in VASP, whose static constant erred by about 25% against measured oxides. That one was 1.6 to 1.8 times too high for five of nine films with much La or Zr, and only 0.4 to 0.6 of the four highest measured constants, those of Nb₂O₅, SrTa₂O₆, LaLuO₃ and a bismuth borate.", "electronic_dielectric_constant": 5.21, "static_dielectric_constant": 20.5, "mean_born_charges_e": {"Hf": 4.59, "N": -3.2, "O": -2.61, "Y": 3.78}}, "notes_on_the_results": {"remarks": ["3 of the 6 melts showed Bragg peaks at first, and ended amorphous only when cooled again, faster."]}, "run_times": ["r²SCAN+rVV10 relaxation, perturbation theory with a field and Allen–Feldman sums in our DFT code (100 atoms): 854 s on 16 vCPUs (AMD EPYC)."]}